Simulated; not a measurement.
{"formula": "Zr3Pd2Al7", "space_group": "R-3m", "property": "orbital make-up of the electronic states", "method": {"name": "r²SCAN, with Löwdin's projections of the states", "program": "our DFT code", "known_error": "In our tests on 61 crystals, our DFT code and VASP agreed within 0.05 eV on a centre and 1 point on a share nine times in ten, but another choice of orbitals often changes a share by 10 to 60% of itself, and typically moves a centre by 0.1 eV, or by 0.3 for an early metal's d and 0.7 for a metal's p."}, "notes": ["Our DFT code projects the states on free atoms' orbitals, made orthogonal by Löwdin's method, and our own script averages over energy, so counts and shares are approximate.", "A shell's centre is the mean energy of the middle 80% of its filled states, over all its element's atoms, and its marks are the means around their 10% and 90% points. Its count includes its share of the bonds, so a formally empty shell has one too.", "Energies are from the Fermi level, and states are counted down to −12 eV, or −17 for Zr 4d and Al 3p. A shell may have gaps between its marks, so its centre is a mean and needn't be a level. Weight in a distant band can pull a mark far out, and the centre too.", "Densities of states are of both spins, and are converged to about 5%, except beside narrow peaks and in dips. Those at the Fermi level are averaged over about 0.1 eV, so beside a steep edge they take in its tail.", "The rest of the states lies in shells that aren't named, such as most elements' outer s, or in no orbital, as between the atoms. Most metals' empty p shells aren't projected on, so their neighbours' counts and shares take in part of that weight."], "values": {"filled_shells": {"Zr 4d": {"electrons_per_atom": 3.1, "centre_eV": -1.7, "lower_mark_eV": -5.0, "upper_mark_eV": -0.3}, "Pd 4d": {"electrons_per_atom": 9.3, "centre_eV": -4.06, "lower_mark_eV": -5.6, "upper_mark_eV": -2.2}, "Al 3p": {"electrons_per_atom": 2.3, "centre_eV": -3.55, "lower_mark_eV": -7.7, "upper_mark_eV": -0.9}}, "states_at_the_fermi_level_per_eV_per_atom": 0.27, "mean_states_per_eV_per_atom_in_ranges_from_the_fermi_level": {"−1.5 to 0 eV": 0.56, "−0.3 to 0 eV": 0.34, "0 to 0.3 eV": 0.21, "0 to 1.5 eV": 0.39}, "shares_at_the_fermi_level_percent": {"Zr 4d": 62, "Al 3p": 24, "Pd 4d": 6, "the rest": 9}, "states_at_the_fermi_level_per_eV_per_atom_of_its_element": {"Zr 4d": 0.68, "Pd 4d": 0.092, "Al 3p": 0.11}}, "structure": {"cell": {"a": 5.3, "c": 25.006}, "sites": [["Zr", "3a", 0, 0, 0], ["Zr", "6c", 0, 0, 0.144], ["Pd", "6c", 0, 0, 0.3345], ["Al", "3b", 0, 0, 0.5], ["Al", "18h", 0.1635, 0.8365, 0.2511]], "relaxed_in": "r²SCAN", "starting_structure": "a calculated one from the Alexandria database"}, "ground_state": {"method": "r²SCAN", "program": "our DFT code", "energy_above_hull_meV_per_atom": 16, "magnetic_order": "none"}, "notes_on_the_results": {"notes": ["Within 1.5 eV of the Fermi level the density of states, per eV and atom and averaged over about 0.1 eV, is highest (0.86) at +1.30 eV. Within 1.5 eV of the Fermi level it is lowest (0.12) at +0.40 eV."]}, "run_times": {"this_property": ["Our DFT code, r²SCAN single point with density of states (12 atoms, 8×8×8 k-mesh, 15×15×15 k-mesh for the density of states): 26 s on 16 vCPUs (AMD EPYC)."]}}